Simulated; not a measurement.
{"formula": "RbH2PO3", "space_group": "P2_1/c", "property": "surface energy and band edges", "of": {"face": "(1 0 0)", "termination": "H, with P at 0.76 Å, O at 1.33 Å, RbO at 1.71 Å and O at 2.21 Å beneath it as cut"}, "method": {"name": "r²SCAN on a slab, with HSE06 for the band edges that are marked so", "program": "dft", "known_error": "In our tests on ten faces, ionisation energies were on average 0.4 eV off in HSE06 and 0.8 in r²SCAN, and up to 1.1 and 1.7 too low (MgO), and seven faces' affinities 0.3 and 0.4 eV off on average, and up to 0.9 and 1.2; the surface energy is untested."}, "notes": ["The band edges are the crystal's own, and leave out the face's states in the gap.", "The cut isn't flat, but goes round some atoms.", "The slab is bare and stoichiometric. A learned potential (PET-OMat) chose its cut and starting positions, from which r²SCAN relaxed it, with its middle held. A reconstruction may have been missed.", "The remaining notes are on the crystal's structure and ground state.", "The gap in r²SCAN is typically 20 to 30% too narrow, by our tests."], "caution": "Some of these results are doubtful; see the notes after them.", "values": {"surface_energy_J_per_m2": 0.24, "ionisation_energy_eV": 7.05, "electron_affinity_eV": -0.03, "ionisation_energy_hse06_eV": 7.81, "electron_affinity_hse06_eV": -0.29, "filled_surface_states_above_valence_top_eV": 0.5, "tensile_surface_stress_averaged_over_directions_N_per_m": 0.0, "outer_atoms_move_out_from_slab_middle_A": {"H": 0.39}}, "structure": {"cell": {"a": 7.547, "b": 8.695, "c": 12.535, "beta": 102.59}, "sites": [["Rb", "4e", 0.0531, 0.0192, 0.2305], ["Rb", "4e", 0.3992, 0.2408, 0.4875], ["H", "4e", 0.1945, 0.5906, 0.0187], ["H", "4e", 0.2676, 0.5916, 0.5487], ["H", "4e", 0.2357, 0.1505, 0.6931], ["H", "4e", 0.3704, 0.6384, 0.2444], ["P", "4e", 0.0719, 0.715, 0.0027], ["P", "4e", 0.4738, 0.5022, 0.2529], ["O", "4e", -0.0008, 0.7368, 0.1036], ["O", "4e", 0.062, 0.1891, 0.604], ["O", "4e", 0.1943, 0.6436, 0.4815], ["O", "4e", 0.3297, 0.1291, 0.7612], ["O", "4e", 0.395, 0.0052, 0.1374], ["O", "4e", 0.4497, 0.5149, 0.847]], "relaxed_in": "r²SCAN", "starting_structure": "a measured one from the Crystallography Open Database", "slab": {"atoms": 168, "thickness_A": 22.1, "surface_cell": {"a": 8.7, "b": 12.53, "gamma": 90.0}}}, "ground_state": {"method": "r²SCAN", "program": "dft", "energy_above_hull_meV_per_atom": 4, "magnetic_order": "none"}, "notes_on_the_results": {"notes": ["Relaxing moves O atoms by up to 1.9 Å, so the values are of a face that has rearranged, and may no longer end as it was cut.", "The gap is wider than any in our tests, so the band edges may be off by more than in those.", "The cut breaks 7.3 Rb–H (3.02 to 3.35 Å), 7.3 Rb–O (2.90 to 3.17 Å) and 3.7 P–O (1.60 Å) bonds per nm², besides 3.7 Rb–O (3.35 Å) contacts, for the two new faces together.", "Another cut of this face gives 0.28 J/m²."]}, "run_times": {"this_property": ["The learned potential PET-OMat, first guess at the structure, which DFT may not use (56 atoms): 30 s on 4 vCPUs (AMD EPYC).", "The learned potential PET-OMat, screening and relaxations of candidate slabs, 4 runs: from 8.2 min (at most 128 atoms, 1 face) to 29 min (at most 128 atoms, 9 faces) on 16 vCPUs (AMD EPYC), summing to 70 min.", "r²SCAN relaxation in a fixed cell, 12 runs (cell with vacuum): from 57 s (112 atoms, 4 k-points, 11 steps) to 3.5 min (168 atoms, 6 k-points, 6 steps) on 16 vCPUs, summing to 23 min.", "r²SCAN single point, 21 runs: from 5 s (56 atoms, 18 k-points) to 99 s (168 atoms, 6 k-points, cell with vacuum) on 16 vCPUs, summing to 15 min.", "r²SCAN single point with band energies, 7 runs: from 6 s (56 atoms, 12 k-points, bands at 1 k-point) to 4.1 min (168 atoms, 6 k-points, bands at 14 k-points, cell with vacuum) on 16 vCPUs, summing to 15 min.", "HSE06 single point with band energies (56 atoms, 12 k-points, bands at 2 k-points): 60 s on 32 vCPUs (Intel Xeon).", "HSE06 single point, 6 runs (112 atoms, 2 k-points, cell with vacuum): 60 s to 2.5 min each on 16 vCPUs, summing to 9.7 min.", "Together these used 36 vCPU-hours.", "These runs were for 6 cuts of its faces together."]}}